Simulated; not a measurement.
{"formula": "BaAu2SnSe3S", "space_group": "P1", "property": "large polarons", "method": {"name": "r²SCAN+rVV10, by Fröhlich's model and Feynman's solution of it, from the band masses, the Born charges and the vibrations at Γ, with the response to a field in r²SCAN", "program": "dft", "known_error": "In our tests on six simple semiconductors and halides, the electrons' coupling lay within 20% of the value that follows from measurements in five (listed by Devreese, arXiv:cond-mat/0004497) and was half of it in CuCl (whose measured phonon we took from memory), and holes, edges of d or f bands and compounds of Pb, Bi or Po weren't tested."}, "notes": ["Spin–orbit coupling is left out. Where an edge is made of the levels of Au or Sn or Se, other than s levels, it can change that carrier's mass severalfold, and the other values change with the mass.", "Masses are in electron masses, at the polar phonons' energy from each band edge, and α is the Fröhlich coupling. The model leaves out short-range forces, which can trap a carrier whatever its α.", "Here k is in the reciprocal vectors of the cell that is given."], "caution": "Some of these results are doubtful; see the notes after them.", "structure": {"cell": {"a": 6.632, "b": 6.685, "c": 6.706, "alpha": 103.27, "beta": 119.15, "gamma": 106.07}, "sites": [["Ba", "1a", 0, 0, 0], ["Au", "1a", 0.4979, 0.6773, 0.1761], ["Au", "1a", 0.5022, 0.3133, 0.837], ["Sn", "1a", 0.9932, 0.4906, 0.4942], ["Se", "1a", 0.0248, 0.4917, 0.8902], ["Se", "1a", 0.3996, 0.4912, 0.5414], ["Se", "1a", 0.9714, 0.8594, 0.4651], ["S", "1a", 0.6154, 0.1457, 0.1185]], "relaxed_in": "r²SCAN+rVV10", "starting_structure": "a calculated one from the Open Quantum Materials Database"}, "values": {"electron_frohlich_coupling": null, "electron_polaron_binding_meV": null, "electron_polaron_mass_m_e": null, "hole_frohlich_coupling": null, "hole_polaron_binding_meV": null, "hole_polaron_mass_m_e": null, "mean_longitudinal_polar_phonon_meV": null}, "ground_state": {"method": "r²SCAN+rVV10", "program": "dft", "energy_above_hull_meV_per_atom": 27, "magnetic_order": "none"}, "notes_on_the_results": {"notes": ["A polar vibration is so soft that the coupling depends on small errors in the forces. The lowest polar one lies at 30 cm⁻¹, and its kinetic energy is 61% Ba, 20% Se and 15% Au. Adding (2.5 meV)² to the square of each vibration's energy changes the coupling by more than our limit of 8%.", "ε∞ is 7.13 and ε₀ is 12.7, and 1/ε∞ − 1/ε₀, as a mean over directions, is 0.0613. The longitudinal polar modes that screen most lie between 4 and 30 meV. One mean stands for them only roughly. Of all this, only ε∞ counts as a value.", "Electrons, at Γ: the conductivity mass is 0.36, and α uses ⟨√m⟩² = 0.37. Summed over the polar modes, α is 1.34, and with a mean phonon of 12 meV the length √(ħ/2mω) is 28.8 Å. The polaron is bound by 16.9 meV, and its mass is 0.47. Another valley at the zone-boundary point k = (−0.5, 0.5, 0.5), 0.09 eV further from the gap, is left out. None of these numbers for the electrons counts as a value, since they rest on that soft vibration.", "Holes, at the zone-boundary point k = (−0.5, 0.5, 0.5): the conductivity mass is 0.51, and α uses ⟨√m⟩² = 0.60. Summed over the polar modes, α is 1.66, and with a mean phonon of 12 meV the length √(ħ/2mω) is 22.8 Å. The polaron is bound by 20.9 meV, and its mass is 0.76. With the band's anisotropy, the coupling is taken to add to the polaron's mass as α = 2.06 would in a round band. By direction and band, the masses run from about 0.29 to 2.2 or more, so one mass stands for them only roughly. None of these numbers for the holes counts as a value, since they rest on that soft vibration.", "With so narrow a calculated gap, ε∞ and a light band's mass can be far off, and the polarons' values with them.", "The remaining notes are on the crystal's structure and ground state.", "At its size, the gap in r²SCAN+rVV10 is typically 20 to 40% too narrow, by our tests, and can be under half the real one."]}, "run_times": {"this_property": ["r²SCAN+rVV10 finite-difference Γ-point phonons with their ground state (8 atoms, 5×5×5 k-mesh): 2.9 min on 16 vCPUs (AMD EPYC).", "r²SCAN DFPT permittivity and Born charges with their ground state (8 atoms, 5×5×5 k-mesh, further k-points of its own for the field's response): 68 s on 16 vCPUs (AMD EPYC).", "r²SCAN+rVV10 single point with band energies, 4 runs (8 atoms, 5×5×5 k-mesh): from 7 s (bands at 7 k-points) to 16 s (bands at 189 k-points) on 16 vCPUs (AMD EPYC), summing to 45 s.", "Together these used 77 vCPU-minutes."]}}